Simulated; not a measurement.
{"formula": "Rb2MnFeCl6", "space_group": "Immm", "property": "relaxed structure and formation energy", "method": {"name": "r²SCAN+U+rVV10 (U = 1.7 eV on Mn and 2.5 eV on Fe)", "program": "dft", "known_error": "On oxides and halides with a U in our tests, it missed measured formation enthalpies by 0.03 eV per atom and volumes by 2% on average. Its competing phases and elements may have used any of our builds. Put on one zero, their energies agreed within 0.13 meV per atom in nine of ten, but about one magnetic run in fifty ended in another state."}, "notes": ["A learned potential took the relaxation's first steps, and DFT finished it. No distortion of lower symmetry was looked for, except any that an order of spins or orbitals brings, so the crystal may be unstable against one.", "The hull is built from a list of measured and predicted phases of these elements, in the same method. Most of those were relaxed by a learned potential and then loosely by DFT, which in a few left the potential's cell as it was.", "The energies of the metals with a U, and of O₂, F₂ and Cl₂, each have a shift that is fitted to measured formation enthalpies.", "A label such as Cl1 counts that element's sites, in the structure's order.", "The formation energy is relative to bcc Rb, Mn's fitted energy, Fe's fitted energy and Cl₂'s fitted energy.", "Our list of phases has no other structure of this formula, so none was compared.", "In our tests on five chlorides and bromides, the gap in r²SCAN with a U was up to 1.5 eV too narrow.", "r²SCAN+U+rVV10 can choose the wrong magnetic order, or give one to a crystal that really has none.", "With a U, an order of the d orbitals can distort a crystal far more than it really does."], "caution": "Some of these results are doubtful; see the notes after them.", "values": {"formation_energy_eV_per_atom": -1.803, "energy_above_hull_meV_per_atom": 4, "band_gap_eV": 2.89, "gap_is_direct": true, "least_direct_gap_eV": 2.89, "density_g_per_cm3": 3.32, "volume_Å3_per_atom": 24.75, "magnetic_order": "ferrimagnetic", "kind_of_order_is_decided_in_this_method": true, "net_moment_μB_per_formula_unit": 1.0, "dimensions_of_bonding": 3, "is_polar": false, "nearest_neighbours_Å": {"Fe–Cl": 2.46, "Mn–Cl": 2.5, "Rb–Cl": 3.51}, "neighbours": {"Rb": "12 Cl (2 at 3.51, 4 at 3.52 and 6 at 3.53 Å) [RbCl₁₂ cuboctahedron]", "Mn": "6 Cl (2 at 2.50 and 4 at 2.52 Å) [MnCl₆ octahedron]", "Fe": "6 Cl (4 at 2.46 and 2 at 2.50 Å) [FeCl₆ octahedron]", "Cl1": "1 Fe at 2.50 Å, 1 Mn at 2.50 Å (Fe–Cl–Mn 180°) and 4 Rb (2 at 3.51 and 2 at 3.53 Å)", "Cl2": "1 Fe at 2.46 Å, 1 Mn at 2.52 Å (Fe–Cl–Mn 180°) and 4 Rb (2 at 3.52 and 2 at 3.53 Å)"}, "lowest_mixture_of_other_formulas": [{"formula": "RbFeCl3", "space_group": "C2/c", "share_of_atoms": 0.5, "formation_energy_eV_per_atom": -1.681, "structure_is_from": "the Materials Project"}, {"formula": "RbMnCl3", "space_group": "P6_3/mmc", "share_of_atoms": 0.5, "formation_energy_eV_per_atom": -1.933, "structure_is_from": "the Materials Project"}], "energy_above_that_mixture_meV_per_atom": 4}, "structure": {"cell": {"a": 7.012, "b": 7.061, "c": 9.996}, "sites": [["Rb", "4i", 0, 0, 0.2509], ["Mn", "2b", 0, 0.5, 0.5], ["Fe", "2d", 0.5, 0, 0.5], ["Cl", "4j", 0.5, 0, 0.2501], ["Cl", "8n", 0.2467, 0.2522, 0]], "relaxed_in": "r²SCAN+U+rVV10 (U = 1.7 eV on Mn and 2.5 eV on Fe)", "before_relaxation": {"source": "a calculated one from the Alexandria database", "space_group": "Fm-3m", "cell": {"a": 10.034}, "sites": [["Rb", "8c", 0.25, 0.25, 0.25], ["Mn", "4a", 0, 0, 0], ["Fe", "4b", 0.5, 0.5, 0.5], ["Cl", "24e", 0.2517, 0, 0]]}}, "notes_on_the_results": {"notes": ["The crystal's structure is within 0.1 Å of space group Fm-3m.", "The crystal's relaxation began in space group Fm-3m with 10 atoms in the primitive cell, and didn't keep that symmetry.", "Through its 6 Cl, Mn shares corners with 6 Fe. Through its 6 Cl, Fe shares corners with 6 Mn. That count leaves out Rb.", "Occupations of the d shells' natural orbitals, out of 1 for each spin, with U = 2.5 eV on Fe and 1.7 eV on Mn: Mn, majority 1.00 × 3, 0.99 × 2 and minority 0.10 × 2, 0.03 × 3; Fe, majority 1.00 × 3, 0.99 × 2 and minority 0.99, 0.13, 0.10, 0.03 × 2.", "The electrons with a U may settle in several states, and this is the lowest that a search found in this cell. The orbitals with a U have less symmetry than the starting structure, and the atoms were free to follow.", "The band gap is direct, at the zone-boundary point k = (0, 0, 1). Both edges of the gap belong to the majority spin. Here k is in the reciprocal axes of the conventional cell."]}, "run_times": {"relaxation_and_ground_state": ["The learned potential PET-OMat, first guess at the structure, which DFT may not use (10 atoms): 6 s on 4 vCPUs (AMD EPYC).", "r²SCAN+U+rVV10 single point, 2 runs (10 atoms, 4×4×4 k-mesh, spin-polarised): 57 s each on 4 vCPUs (Intel Xeon).", "r²SCAN+U+rVV10 search for the lowest filling of the orbitals, 3 runs (10 atoms, 2×2×2 k-mesh, spin-polarised, light settings): 34 s to 3.8 min each on 4 vCPUs (Intel Xeon), summing to 6.3 min.", "r²SCAN+U+rVV10 single point, 13 runs (spin-polarised): from 19 s (10 atoms, 48 k-points, light settings) to 38 s (10 atoms, 48 k-points) on 4 vCPUs (Intel Xeon), summing to 6.1 min.", "r²SCAN+U+rVV10 single point, 4 runs (20 atoms, spin-polarised, light settings): from 9 s (24 k-points) to 34 s (32 k-points) on 16 vCPUs, summing to 81 s.", "r²SCAN+U+rVV10 relaxation, 5 runs (10 atoms, spin-polarised): from 12 s (48 k-points, 5 steps) to 18 s (48 k-points, 4 steps) on 16 vCPUs (Intel Xeon), summing to 70 s.", "r²SCAN+U+rVV10 single point with band energies, 2 runs (10 atoms, 144 k-points, spin-polarised): 9 s (bands at 4 k-points) and 19 s (bands at 52 k-points) on 16 vCPUs (Intel Xeon).", "Together these used 1.8 vCPU-hours."]}}